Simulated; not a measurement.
{"formula": "Sr2AlVO5", "space_group": "Ima2", "property": "magnetic ground state among collinear orders", "method": {"name": "r²SCAN+U (U = 1 eV on V)", "program": "dft", "known_error": "On oxides and halides with a U in our tests, it told rightly whether a magnet has a net moment or is an antiferromagnet in 158 of 184, missed measured ordered moments by 0.3 μB on average, and gave an order to 10 of 11 that really have none. Its competing phases and elements may have used one too. Put on one zero, their energies agreed within 0.13 meV per atom in nine of ten, but about one magnetic run in fifty ended in another state."}, "notes": ["The moments are spins alone, and a site's is that within a sphere whose radius is about 0.4 of its atom's shortest bond.", "In our tests on oxides, the gap in r²SCAN with a U missed measured ones by 0.5 eV on average, and was about as often too wide as too narrow."], "caution": "Some of these results are doubtful; see the notes after them.", "structure": {"cell": {"a": 14.97, "b": 5.721, "c": 5.501}, "sites": [["Sr", "8c", 0.1136, 0.0183, 0], ["Al", "4b", 0.25, 0.5737, 0.023], ["V", "4a", 0, 0, 0.4948], ["O", "4b", 0.25, 0.6802, 0.3263], ["O", "8c", 0.0098, 0.7481, 0.2478], ["O", "8c", 0.1461, 0.0606, 0.4833]], "relaxed_in": "r²SCAN+U (U = 1 eV on V)", "starting_structure": "a guess, made by putting other elements into another crystal's structure, and relaxing or resizing it with learned potentials"}, "values": {"magnetic_order": "antiferromagnetic", "kind_of_order_is_decided_in_this_method": true, "net_moment_μB_per_formula_unit": 0.0, "site_moments_μB": {"V": [1.5, -1.5]}, "list_of_orders": [{"order": "spins opposed in half of the V–V pairs at 3.98 Å and all at 7.43 Å", "energy_meV_per_magnetic_atom": -7.5}, {"order": "spins opposed in half of the V–V pairs at 3.98 Å and none at 7.43 Å", "energy_meV_per_magnetic_atom": -7.4}, {"order": "the ground state's order (spins opposed in all of the V–V pairs at 3.98 Å and all at 7.43 Å)", "energy_meV_per_magnetic_atom": -7.2}, {"order": "spins opposed in all of the V–V pairs at 3.98 Å and none at 7.43 Å", "energy_meV_per_magnetic_atom": -7.1}, {"order": "parallel spins", "energy_meV_per_magnetic_atom": 0}]}, "ground_state": {"method": "r²SCAN+U", "program": "dft", "energy_above_hull_meV_per_atom": 0}, "notes_on_the_results": {"notes": ["By their coarse meshes of k-points, the list's energies can be several meV off.", "Spins are opposed in all of the V–V pairs at 3.97 Å and in none at 5.50 Å. The spins form alternating (110) layers, 2.7 Å apart. The pairs that O bridges at over 140° are V–O–V at 3.97 Å (171°), all opposed.", "This is the lowest state found from nine collinear starts. The list's distances and energies, per V, are from rougher runs with fewer k-points, on the structure relaxed from parallel spins. With the two compared states relaxed and with the full k-points, this state lies 13.1 meV per V below parallel spins. The order that is lowest in the list has no final run to set against this one, so the pattern of the opposed spins is in doubt. The list leaves out further states, from −0.3 up.", "The electrons with a U may settle in several states, and this is the lowest that a search found in this cell."]}}